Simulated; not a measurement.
{"title": "SiH₂ leaving (*Si)₂(*SiH)SiH, with its neighbour's H, on Si(100)-(2×1), with one H on each dimer atom", "sort": "elimination of a divalent product", "process": "chemical etching, by neutral molecules or atoms in a vacuum, with no ions, light or solvent", "equation": "(*Si)₂(*SiH)SiH → the surface without it + SiH₂(g)", "notation": "A star marks an atom that is bound to the rest of the solid, a dot a dangling bond, and (g) one molecule or atom in the gas.", "surface": "Si(100)-(2×1), with one H on each dimer atom.", "series": [{"series": "A surface atom takes its neighbour's end group and leaves with two (the atom's end groups: H; the atom's bonds to the solid: 3; the group that moves: H)", "what_changes": "the surface and its site", "here": "Si(100)-(2×1), with one H on each dimer atom; site 1; (*Si)₂(*SiH)SiH"}], "method": {"slab": "The slab was cut from the bulk crystal, with 7 atomic layers and an H-capped back. The lowest 2 layers and their H are held. For this record DFT relaxed all but the 32 held atoms of the slab's 80 (Si₅₆H₂₄), in a periodic cell of 10.87 by 10.87 Å at 90° (1.18 nm²) that is 25 Å high. The cell's sides and the held atoms' places were set beforehand, with our DFT code, another plane-wave PAW code.", "dft": "Plane-wave PAW DFT in VASP 6.6.1, with a cutoff of 500 eV, a 2×2 mesh of k-points shifted from Γ by 0.5 and 0.5 of a step, Gaussian smearing of 0.01 eV and a dipole correction. Each gas is one molecule in a box, at the same cutoff. The PAW datasets are VASP's H_GW and Si, whose projectors are applied in real space on slabs. Structures were converged on r²SCAN+rVV10's own forces, to 0.03 eV/Å unless a doubt says otherwise, by our optimiser, in which a learned potential only chooses the next point. Each energy is then a single point from a fresh start, with its total moment held at a whole number. Where a closed shell on a slab had orbitals that polarise easily, or a narrow gap, a start with opposed moments was tried too, and a triplet if that won, if the gap was narrow or, in r²SCAN+rVV10, if one atom had filled and empty levels close together. A molecule with a small gap was tried at other total moments. Other methods began from r²SCAN+rVV10's moments, and on a slab kept an open shell's total. The lowest state is given, and that search can miss a lower one. The values in HSE06-D3(BJ), rev-vdW-DF2 and RPBE are such single points on r²SCAN+rVV10's structures, and not those methods' own minima or saddles. RPBE has no dispersion term, so can put a state that dispersion binds, as it does a large adsorbed molecule, far too high. Short launches in RPBE start each run, seed its spins, and print the charges of r²SCAN+rVV10's orbitals, which they then hold still. Their energies and forces, of which VASP can warn, aren't used. HSE06's exact exchange is on VASP's coarser grid (PRECFOCK = Fast), which by an estimate puts about 1% of such cases off by 0.02 to 0.05 eV, or over 10% of a small value.", "search": "Paths were searched with the potential PET-MAD (PET-MAD-S 1.6, learned from r²SCAN without spin), with D3(BJ) added. From 3 choices of reacting atoms it relaxed 96 poses with the bonds half made, tried to climb from 6 of them to saddles, and drove the bonds from 10 other starts, and found 11 paths, repeats included. The choices were of these sorts: directly; with the two other neighbours drawn together; with the giver drawn towards the vacancy. 5 of the lowest paths were then tried in DFT. The record gives the lowest, preferring those without side reactions. Each saddle has a negative curvature in DFT, and was followed down on both sides. A lower path, or another reaction altogether, may exist. Beside those counts, a second search from 24 new starts, with another learned potential, offered DFT no further path. The lowest product was also sought by a second search, from new starts.", "zero_point_terms": "They are harmonic, from the vibrations of 16 atoms at and around the reacting bonds, with all the others held. DFT's are from central differences of 0.03 Å, which soften the turning of an X–H, so that a free H₂'s or HF's reads up to about 200i cm⁻¹. "}, "known_errors": ["Against seven measured activation energies of eliminations from silanes, halodisilanes and germanes in the gas, r²SCAN+rVV10 with zero-point terms was off by 0.18 eV on average (8%), and missed our mark on the changes between like reactions (0.28 eV off, or about 100% of their mean size). On those molecules ωB97M-V (7%) and CCSD(T) (5%) met our marks. Taking SiF₂, SiCl₂, GeCl₂ or GeBr₂ out of a whole dimer on a perfect (100) terrace needed about twice the energy that their measured desorption temperatures imply (2.1 eV or 93% more, for an assumed prefactor of 10¹⁴ per second), which missed our mark, so a real face probably loses them by another route. These checks, and any counts of repeated searches, are from calculations in our DFT code, another code. The quickest 26 of 28 steps that were searched afresh in both codes had the same sort of outcome, though in one a search found only a part of the path. Their r²SCAN+rVV10 barriers and other energies differed by a mean 0.018 eV (under 2%), and by at most 0.05 eV but for two reaction energies (0.13 and 0.28 eV), whose searches probably found different products. The other 2 weren't compared.", "In a random 44 steps with a whole barrier, a harder search from another seed moved that by a mean 0.04 eV (3%), and lowered no highest saddle by over 0.05 eV, but in two it found only a barrier 0.3 or 0.5 eV (5 or 48%) higher. Of eight with a partial or stray path, it lowered one by 1.05 eV (75% of those barriers' mean). Of 11 with no barrier, it gave a saddle in one. ", "Energies are electronic ones, extrapolated to no smearing, with no zero-point, thermal or entropy terms and no spin–orbit coupling. They hold for this slab and coverage, and the slab's size wasn't varied for this case."], "doubts": ["This takes an atom from a perfect terrace, and leaves its neighbour stranded beside the vacancy. On a real face that neighbour can move away, and atoms at steps and defects can leave first, which weren't calculated.", "This is the flat monohydride, whereas a wafer that was last cleaned in HF is rougher and richer in H."], "reacting_bonds": {"mechanism_searched": "The reacting Si atom takes H from a neighbour to which it's bonded, and parts from all three of its neighbours.", "site_and_mechanism": "with the giver drawn towards the vacancy", "bonds_to_form": ["Si49–H76"], "bonds_to_break": ["Si52–H76", "Si49–Si41", "Si49–Si48", "Si49–Si52"], "pairs_that_the_search_drew_together": ["Si52–Si41", "Si52–Si48"]}, "outcome": "One saddle was found on the path. After that the new bonds are made, but what leaves had to be dragged off, and fell back when it was let go, so the path's end is no minimum. The path's end lies 3.77 eV above the saddle, so the whole step needs more than its barrier. The step's largest rise is from the surface before the step to the products apart.", "values": [{"quantity": "barrier, for a part of the step", "definition": "The energy of the saddle less that of the surface before the step.", "eV": {"r²SCAN+rVV10": 2.78, "HSE06-D3(BJ)": 2.78, "rev-vdW-DF2": 2.56, "RPBE": 2.59}, "agreement": "The slab's 3 methods with dispersion span 0.22 eV, or 8% of r²SCAN+rVV10's value.", "zero_point_term_to_add_eV": {"r²SCAN+rVV10": -0.1}}, {"quantity": "largest rise", "definition": "Each method's own largest rise from one state to a later one, between the reactants and the products, among the states that it calculated. In r²SCAN+rVV10 it's from the surface before the step to the products apart.", "eV": {"r²SCAN+rVV10": 6.85, "HSE06-D3(BJ)": 6.88, "rev-vdW-DF2": 6.13, "RPBE": 5.69}, "agreement": "The slab's 3 methods with dispersion span 0.75 eV, or 11% of r²SCAN+rVV10's value.", "zero_point_term_to_add_eV": {"r²SCAN+rVV10": -0.23}}, {"quantity": "reaction energy", "definition": "The energy of the products apart less that of the surface before the step. It's negative where the step releases energy. The surface after is the lowest of 3 relaxed forms.", "eV": {"r²SCAN+rVV10": 6.85, "HSE06-D3(BJ)": 6.88, "rev-vdW-DF2": 6.13, "RPBE": 5.69}, "agreement": "The slab's 3 methods with dispersion agree on the sign, and span 0.75 eV, or 11% of r²SCAN+rVV10's value. RPBE, without dispersion, has the same sign as r²SCAN+rVV10.", "zero_point_term_to_add_eV": {"r²SCAN+rVV10": -0.23}}], "notes": ["Where two minima follow each other on the path, the saddle between them wasn't located. They can differ in conformation or in bonding.", "A separate search over sites and conformers found no product of this equation alone that lies more than 0.05 eV below this path's.", "No rate is given, since the barrier or the vibrations that were calculated don't support one."], "states": {"about": "All of these are r²SCAN+rVV10's, unless a key names another method. An atom's number is its place in the cell, and a bonded neighbour is any atom within about 1.3 times the sum of the covalent radii, which at a saddle can be a mere contact. Energies count from the surface before the step, with any arriving gas far away. An imaginary wavenumber is from DFT's curvature along a direction that the optimiser's model gave, so its size is roughly a lower limit. Stiff vibrations are the harmonic ones above 1300 cm⁻¹, of the atoms around the reacting bonds alone. A slab's gap and edges are those of the whole thin slab at its k-points, surface states and underside included, so they aren't the material's own. Those points omit Γ, so they can overstate even the slab's gap, and serve only to compare states. Where a molecule has no bound empty level, its LUMO is a state of its box. The dipole is the whole cell's, and is positive where its positive end is on top. Bader's charges are left out where their basins were doubtful, and on a slab with covalent bonds between like atoms, where their signs can mislead. Hirshfeld's are on another scale, and are usually several times smaller. ", "in_order": [{"state": "the surface before the step", "is": "a minimum", "energy_eV": 0.0, "lengths_Å": {"Si49–H76": 3.25, "Si52–H76": 1.49, "Si49–Si41": 2.35, "Si49–Si48": 2.36, "Si49–Si52": 2.41, "Si52–Si41": 3.78, "Si52–Si48": 3.78}, "stiff_vibrations_per_cm": [2152, 2154, 2155, 2160], "bonded_neighbours_Å": {"Si41": "Si37 2.35, Si50 2.35, Si49 2.35, Si34 2.38", "Si48": "Si36 2.35, Si49 2.36, Si56 2.36, Si33 2.38", "Si49": "H73 1.49, Si41 2.35, Si48 2.36, Si52 2.41", "Si52": "H76 1.49, Si44 2.35, Si43 2.36, Si49 2.41", "H76": "Si52 1.49"}, "hirshfeld_charges_e": {"Si41": 0.0, "Si48": 0.0, "Si49": 0.07, "Si52": 0.07, "H76": -0.07}, "gap_eV": {"r²SCAN+rVV10": 1.69, "HSE06-D3(BJ)": 2.12}, "band_edges_from_the_vacuum_eV": {"r²SCAN+rVV10": {"highest_filled": -5.26, "lowest_empty": -3.56}, "HSE06-D3(BJ)": {"highest_filled": -5.5, "lowest_empty": -3.38}}, "dipole_e_Å": 0.04}, {"state": "the path's start", "is": "a minimum", "energy_eV": 0.0, "lengths_Å": {"Si49–H76": 3.25, "Si52–H76": 1.49, "Si49–Si41": 2.35, "Si49–Si48": 2.36, "Si49–Si52": 2.41, "Si52–Si41": 3.78, "Si52–Si48": 3.78}}, {"state": "the saddle", "is": "a saddle", "energy_eV": 2.78, "lengths_Å": {"Si49–H76": 1.6, "Si52–H76": 2.13, "Si49–Si41": 2.37, "Si49–Si48": 2.36, "Si49–Si52": 2.46, "Si52–Si41": 3.31, "Si52–Si48": 3.31}, "angles_deg": {"Si52–H76–Si49": 81, "Si41–Si49–H76": 117, "Si48–Si49–H76": 117, "Si52–Si49–H76": 59}, "imaginary_wavenumber_per_cm": 483, "stiff_vibrations_per_cm": [1564, 1997, 2156, 2158], "bonded_neighbours_Å": {"Si41": "Si50 2.35, Si37 2.36, Si49 2.37, Si34 2.38", "Si48": "Si56 2.35, Si36 2.36, Si49 2.36, Si33 2.38", "Si49": "H73 1.52, H76 1.60, Si48 2.36, Si41 2.37, Si52 2.46", "Si52": "Si44 2.32, Si43 2.32, Si49 2.46, Si37 2.84, Si36 2.84", "H76": "Si49 1.60"}, "hirshfeld_charges_e": {"Si41": 0.0, "Si48": 0.0, "Si49": 0.09, "Si52": 0.07, "H76": -0.06}, "gap_eV": {"r²SCAN+rVV10": 0.98, "HSE06-D3(BJ)": 1.35}, "dipole_e_Å": 0.05, "other_bonds_since_the_reactants": "Si36–Si52 and Si37–Si52 formed"}, {"state": "intermediate 1", "is": "a minimum", "energy_eV": 2.03, "lengths_Å": {"Si49–H76": 1.48, "Si52–H76": 3.15, "Si49–Si41": 2.35, "Si49–Si48": 2.35, "Si49–Si52": 3.29, "Si52–Si41": 3.64, "Si52–Si48": 3.65}}, {"state": "the path's end", "is": "no minimum, but the point to which the atoms were dragged", "energy_eV": 6.55, "lengths_Å": {"Si49–H76": 1.52, "Si52–H76": 4.15, "Si49–Si41": 3.87, "Si49–Si48": 3.89, "Si49–Si52": 4.25, "Si52–Si41": 3.48, "Si52–Si48": 3.47}}, {"state": "the surface after the step", "is": "a minimum", "lengths_Å": {"Si52–Si41": 3.51, "Si52–Si48": 3.51}, "stiff_vibrations_per_cm": [2153, 2155], "bonded_neighbours_Å": {"Si41": "Si37 2.35, Si34 2.38, Si50 2.45", "Si48": "Si36 2.35, Si33 2.38, Si56 2.45", "Si52": "Si43 2.36, Si44 2.36"}, "hirshfeld_charges_e": {"Si41": 0.01, "Si48": 0.01, "Si52": 0.05}, "gap_eV": {"r²SCAN+rVV10": 0.73, "HSE06-D3(BJ)": 1.08}, "band_edges_from_the_vacuum_eV": {"r²SCAN+rVV10": {"highest_filled": -5.16, "lowest_empty": -4.44}, "HSE06-D3(BJ)": {"highest_filled": -5.36, "lowest_empty": -4.28}}, "dipole_e_Å": -0.03}, {"state": "the leaving gas", "is": "a molecule of SiH₂", "lengths_Å": {"Si49–H76": 1.52}, "stiff_vibrations_per_cm": [2037, 2040], "bonded_neighbours_Å": {"Si49": "H76 1.52, H73 1.52", "H76": "Si49 1.52"}, "hirshfeld_charges_e": {"Si49": 0.22, "H76": -0.11}, "homo_lumo_gap_eV": {"r²SCAN+rVV10": 2.24, "HSE06-D3(BJ)": 3.01}}]}, "structures": {"about": "Positions in Å of the reacting groups and the atoms that hold them, with the vacuum along +z. The minima and saddles are r²SCAN+rVV10's. The slab is periodic in its plane, so two bonded atoms may be printed a cell apart.", "the path's start": "Si33 0.00 5.44 12.48; Si34 2.72 8.15 12.48; Si36 2.72 2.72 12.23; Si37 5.44 5.44 12.23; Si41 4.16 6.72 13.72; Si43 4.00 1.44 13.72; Si44 6.72 4.16 13.72; Si48 1.44 4.00 13.72; Si49 3.23 4.93 14.94; Si50 5.94 7.65 14.94; Si52 4.93 3.23 14.94; Si56 0.51 2.21 14.94; H73 2.85 5.31 16.33; H76 5.30 2.85 16.33", "the saddle": "Si33 -0.02 5.42 12.48; Si34 2.73 8.17 12.48; Si36 2.71 2.70 12.25; Si37 5.46 5.44 12.25; Si41 4.16 6.74 13.73; Si43 3.97 1.33 13.72; Si44 6.83 4.18 13.72; Si48 1.41 3.99 13.73; Si49 3.03 5.13 15.03; Si50 5.94 7.67 14.95; Si52 4.66 3.50 14.16; Si56 0.48 2.21 14.95; H73 2.30 5.85 16.15; H76 3.91 4.24 16.02", "the surface after the step": "Si33 0.01 5.47 12.48; Si34 2.68 8.14 12.48; Si36 2.78 2.79 12.25; Si37 5.37 5.37 12.25; Si41 3.89 6.49 13.70; Si43 4.10 1.46 13.73; Si44 6.69 4.05 13.73; Si48 1.66 4.26 13.69; Si50 5.77 7.50 14.91; Si52 4.81 3.35 14.95; Si56 0.66 2.38 14.91"}, "run_times": ["search for the step's paths with the learned potential PET-MAD and D3(BJ) (80 atoms): 3,035 s on 16 vCPUs (AMD EPYC).", "starts for a second search with the learned potential PET-MAD and D3(BJ) (80 atoms): 182 s on 8 vCPUs (AMD EPYC).", "searches for saddles and their ends with a learned potential, and not DFT (80 atoms): 34 s on one shared H100.", "r²SCAN+rVV10 relaxation in VASP, with the learned potential PET-MAD choosing the steps (80 atoms): 455 s on 16 vCPUs (AMD EPYC).", "r²SCAN+rVV10 single point in VASP, after a rough start in RPBE, 11 runs (77 to 80 atoms): 314 to 2,353 s each on 32 vCPUs (AMD EPYC, Intel Xeon).", "r²SCAN+rVV10 search for saddles and their ends in VASP, with the learned potential PET-MAD choosing the steps (80 atoms): 53,237 s on 32 vCPUs (AMD EPYC).", "search for the lowest product with the learned potential PET-MAD and D3(BJ) (80 atoms): 92 s on 16 vCPUs (Intel Xeon).", "first guesses at the step's saddles with the learned potential PET-MAD and D3(BJ) (80 atoms): 194 s on 16 vCPUs (AMD EPYC).", "relaxations with a learned potential, and not DFT (77 atoms): 4 s on one shared H100.", "checks of the proposed structures with the learned potential PET-MAD and D3(BJ) (80 atoms): 23 s on 8 vCPUs (AMD EPYC).", "r²SCAN+rVV10 relaxation in VASP, with the learned potential PET-MAD choosing the steps, 5 runs (77 atoms): 268 to 1,022 s each on 32 vCPUs (AMD EPYC, Intel Xeon).", "r²SCAN+rVV10 relaxation of a molecule in VASP, with the learned potential PET-MAD choosing the steps (3 atoms): 96 s on 8 vCPUs (AMD EPYC).", "r²SCAN+rVV10 single point of a molecule in VASP, after a rough start in RPBE (3 atoms): 152 s on 8 vCPUs (AMD EPYC).", "rev-vdW-DF2 single point of a molecule in VASP, after a rough start in RPBE (3 atoms): 76 s on 8 vCPUs (AMD EPYC).", "RPBE single point of a molecule in VASP, after a rough start in RPBE (3 atoms): 50 s on 8 vCPUs (AMD EPYC).", "HSE06-D3(BJ) single point of a molecule in VASP, after a rough start in RPBE (3 atoms): 75 s on 8 vCPUs (AMD EPYC).", "rev-vdW-DF2 single point in VASP, after a rough start in RPBE, 3 runs (77 to 80 atoms): 241 to 560 s each on 16 vCPUs (AMD EPYC, Intel Xeon).", "RPBE single point in VASP, after a rough start in RPBE, 3 runs (77 to 80 atoms): 127 to 372 s each on 16 vCPUs (AMD EPYC).", "HSE06-D3(BJ) single point in VASP, after a rough start in RPBE, 3 runs (77 to 80 atoms): 574 to 1,742 s each on 32 vCPUs (AMD EPYC, Intel Xeon).", "r²SCAN+rVV10 force constants by finite differences in VASP, 3 runs (77 to 80 atoms): 3,738 to 6,477 s each on 32 vCPUs (AMD EPYC, Intel Xeon).", "r²SCAN+rVV10 force constants by finite differences in VASP (3 atoms): 341 s on 8 vCPUs (AMD EPYC)."]}